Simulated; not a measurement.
{"material": "amorphous P₂Si₂O₉ on 4H-SiC", "family": "amorphous insulators on GaN and silicon carbide", "design": {"channel": "4H-SiC", "host": "P", "guest": "Si", "share": 0.5, "nitrogen": 0}, "what": "one cell of amorphous P₂Si₂O₉", "formula": "O81P18Si18", "method": "Quenched from the melt with the learned potential PET-MAD, which also gave the vibrations, and relaxed with its cell in r²SCAN (our DFT code). The gap with vibrations is from one snapshot, so its difference from the gap at rest is noisy. A gap is at Γ. It passes over one filled level for every 20 anions, and up to as many empty ones that are spread over fewer than ten atoms. The optical permittivity is from r²SCAN in VASP.", "check_against_measurements": {"summary": "Barriers for holes were compared with 18 photoemission values from three groups, mostly of simple oxides on GaN. A change of insulator within one group's values was 0.63 eV off, against 1.03 eV for predicting no change, but among the metal oxides alone it was hardly better than predicting no change. Barriers for electrons failed the same check (1.6 eV off, no better than no change), and oxynitrides, the interface's own dipole and the other properties are unchecked.", "properties": {"barrier for holes": {"bar": "missed, with an error in a change of 0.63 eV, where 0.5 was allowed and predicting no change gives 1.03", "least_change_taken_as_resolved": "0.65 eV"}}, "failed": {"barrier for electrons": "an error in a change of 1.63 eV, against a bar of 0.50 and 1.60 for predicting no change"}}, "known_limit": "Against 12 measured cases on GaN and SiC, ten of this method's conduction edges were within about 0.8 eV, as often high as low. MgO's was about 3 eV too low, and that of an oxide of Al and Ti 1.5 eV too high. So a change in the barrier for electrons between insulators was no better than predicting none.", "caveats": ["By our own rule, a cell is partly crystallised if its cations' strongest Bragg peak is over half a perfect crystal's. Glassy ones have 0.15 to 0.4 of it, and some lie between.", "The hybrid's gaps of these glasses can miss those of real films by about 2 eV either way. Silica's is 9.9 eV against a measured 8.9 (Afanas'ev and Stesmans, 2000), and MgO's barriers on GaN are 2.3 eV for holes and 0.1 for electrons, against a measured 1.2 and 2.8 (Supardan and colleagues, 2019)."], "quench_ps": 13.8, "partly_crystallised": false, "density_g_cm3": 2.078, "optical_permittivity_zz": 2.052, "gap_ev": {"r2scan": 5.292, "hse06": 6.374, "dielectric_dependent_pbe0": 9.614, "dielectric_dependent_pbe0_with_vibrations": 9.051}, "cations": {"P": {"anions_around": 4.0, "median_bond_angstrom": 1.557}, "Si": {"anions_around": 4.111, "median_bond_angstrom": 1.626}}, "largest_force_left_ev_angstrom": 0.051, "structure_from_learned_potential": {"lattice_angstrom": [[12.324, 0.0, 0.0], [0.0, 12.324, 0.0], [0.0, 0.0, 12.324]], "sites_fractional": [["O", 0.4092, 0.3438, 0.8771], ["O", 0.0297, 0.3739, 0.9824], ["O", 0.2831, 0.672, 0.405], ["O", 0.0833, 0.7871, 0.3335], ["P", 0.1161, 0.9097, 0.3024], ["O", 0.5214, 0.2717, 0.6484], ["O", 0.1576, 0.8949, 0.1846], ["P", 0.2046, 0.5592, 0.1544], ["Si", 0.902, 0.3505, 0.9871], ["P", 0.4651, 0.6768, 0.5885], ["O", 0.2203, 0.8724, 0.9755], ["P", 0.0009, 0.7122, 0.3956], ["Si", 0.3352, 0.46, 0.5756], ["O", 0.2658, 0.6774, 0.1683], ["P", 0.7787, 0.8092, 0.4742], ["O", 0.2468, 0.8615, 0.5699], ["P", 0.1124, 0.1339, 0.5832], ["Si", 0.8007, 0.2127, 0.8163], ["Si", 0.1171, 0.2866, 0.9406], ["P", 0.8824, 0.7163, 0.2006], ["O", 0.1504, 0.0316, 0.5137], ["O", 0.1746, 0.5349, 0.2804], ["O", 0.7773, 0.137, 0.9292], ["O", 0.8185, 0.808, 0.2356], ["Si", 0.3139, 0.0679, 0.8091], ["Si", 0.3187, 0.8497, 0.6834], ["O", 0.6636, 0.42, 0.1998], ["O", 0.7936, 0.1791, 0.5164], ["O", 0.724, 0.5946, 0.9637], ["O", 0.2668, 0.0498, 0.0896], ["O", 0.3798, 0.5861, 0.6017], ["P", 0.806, 0.9179, 0.68], ["O", 0.2353, 0.4819, 0.492], ["O", 0.0349, 0.9913, 0.3228], ["O", 0.7181, 0.9826, 0.7271], ["O", 0.9694, 0.8007, 0.9544], ["Si", 0.4507, 0.2829, 0.9838], ["Si", 0.672, 0.1624, 0.468], ["O", 0.8838, 0.9922, 0.609], ["O", 0.533, 0.1849, 0.9463], ["O", 0.7752, 0.8192, 0.6062], ["O", 0.8802, 0.1702, 0.7205], ["O", 0.3351, 0.9732, 0.7206], ["O", 0.9324, 0.7716, 0.4759], ["O", 0.3085, 0.4005, 0.6877], ["P", 0.3831, 0.7309, 0.1515], ["O", 0.5771, 0.2299, 0.2003], ["O", 0.4562, 0.6772, 0.0781], ["O", 0.8845, 0.2386, 0.0636], ["O", 0.7368, 0.546, 0.7121], ["O", 0.3574, 0.2239, 0.0536], ["O", 0.1614, 0.216, 0.0427], ["O", 0.3979, 0.0419, 0.9084], ["Si", 0.9756, 0.8757, 0.8513], ["O", 0.5769, 0.6431, 0.6246], ["O", 0.186, 0.2259, 0.5837], ["O", 0.8409, 0.446, 0.05], ["O", 0.5171, 0.3649, 0.0621], ["O", 0.8794, 0.8581, 0.7638], ["O", 0.5427, 0.0143, 0.1949], ["O", 0.5308, 0.489, 0.7531], ["P", 0.5456, 0.348, 0.5517], ["P", 0.2582, 0.1754, 0.1159], ["O", 0.9966, 0.1573, 0.5386], ["P", 0.5227, 0.0673, 0.8976], ["O", 0.1967, 0.0559, 0.8652], ["O", 0.0875, 0.0765, 0.694], ["O", 0.7731, 0.9179, 0.4283], ["O", 0.4705, 0.71, 0.4659], ["O", 0.272, 0.474, 0.1085], ["O", 0.4254, 0.7399, 0.277], ["O", 0.0463, 0.2038, 0.8665], ["O", 0.2786, 0.776, 0.784], ["O", 0.3226, 0.1904, 0.7624], ["Si", 0.0276, 0.6871, 0.0143], ["Si", 0.1942, 0.572, 0.4041], ["Si", 0.2512, 0.9207, 0.0924], ["Si", 0.5933, 0.1614, 0.6866], ["O", 0.6118, 0.1038, 0.5705], ["O", 0.2481, 0.2001, 0.2302], ["P", 0.7722, 0.183, 0.047], ["Si", 0.6234, 0.1031, 0.2241], ["O", 0.1361, 0.6876, 0.9328], ["P", 0.2562, 0.9635, 0.4893], ["O", 0.0784, 0.6263, 0.4483], ["P", 0.6235, 0.5262, 0.6889], ["O", 0.7408, 0.1068, 0.1372], ["O", 0.9829, 0.0063, 0.874], ["O", 0.4331, 0.3909, 0.5157], ["P", 0.405, 0.6545, 0.3676], ["O", 0.7307, 0.706, 0.4431], ["O", 0.098, 0.589, 0.1002], ["P", 0.821, 0.5697, 0.0244], ["O", 0.2264, 0.9159, 0.3729], ["O", 0.3572, 0.8535, 0.1331], ["O", 0.5239, 0.0884, 0.7691], ["O", 0.4294, 0.7808, 0.6468], ["O", 0.9333, 0.6014, 0.9742], ["O", 0.6928, 0.2814, 0.0443], ["O", 0.5978, 0.988, 0.9391], ["Si", 0.3123, 0.3195, 0.7921], ["O", 0.8478, 0.3229, 0.8699], ["O", 0.0936, 0.8512, 0.7961], ["O", 0.3602, 0.0179, 0.4936], ["Si", 0.1834, 0.7945, 0.8746], ["O", 0.204, 0.3421, 0.8622], ["Si", 0.8815, 0.1241, 0.5958], ["P", 0.6132, 0.3333, 0.1392], ["O", 0.6029, 0.2825, 0.4626], ["O", 0.6869, 0.2234, 0.7539], ["O", 0.6208, 0.4441, 0.5762], ["O", 0.6713, 0.1171, 0.3482], ["O", 0.8235, 0.6175, 0.1461], ["O", 0.4305, 0.5411, 0.3479], ["O", 0.9848, 0.7412, 0.1336], ["O", 0.9369, 0.6514, 0.3065], ["Si", 0.0752, 0.0842, 0.8256]]}, "structure_after_r2scan": {"lattice_angstrom": [[13.341, 0.751, 0.253], [0.751, 12.015, 0.39], [0.253, 0.39, 11.818]], "sites_fractional": [["O", 0.3568, 0.3535, 0.9111], ["O", 0.9951, 0.3633, 0.9883], ["O", 0.285, 0.6633, 0.3683], ["O", 0.0673, 0.8139, 0.3504], ["P", 0.0928, 0.9352, 0.3005], ["O", 0.5356, 0.2394, 0.6711], ["O", 0.1248, 0.9105, 0.1758], ["P", 0.2278, 0.5214, 0.1473], ["Si", 0.8747, 0.3677, 0.9913], ["P", 0.4495, 0.6783, 0.563], ["O", 0.2008, 0.8639, 0.9691], ["P", 0.0098, 0.72, 0.4081], ["Si", 0.3383, 0.469, 0.5865], ["O", 0.2684, 0.6441, 0.141], ["P", 0.8088, 0.816, 0.4912], ["O", 0.2387, 0.8919, 0.5612], ["P", 0.0964, 0.1588, 0.5777], ["Si", 0.7986, 0.2276, 0.8223], ["Si", 0.0947, 0.2918, 0.9402], ["P", 0.9349, 0.7326, 0.1855], ["O", 0.1483, 0.0753, 0.4897], ["O", 0.1824, 0.5197, 0.2754], ["O", 0.8034, 0.1392, 0.9392], ["O", 0.8974, 0.8501, 0.1852], ["Si", 0.3156, 0.0747, 0.7969], ["Si", 0.3213, 0.8722, 0.6625], ["O", 0.6262, 0.3685, 0.2143], ["O", 0.7928, 0.2138, 0.5149], ["O", 0.7968, 0.6863, 0.9378], ["O", 0.2464, 0.0407, 0.0716], ["O", 0.3659, 0.6013, 0.5901], ["P", 0.8225, 0.9443, 0.6922], ["O", 0.2515, 0.4812, 0.493], ["O", 0.0171, 0.0272, 0.3225], ["O", 0.7377, 0.0128, 0.7525], ["O", 0.9983, 0.7842, 0.956], ["Si", 0.4148, 0.2735, 0.0067], ["Si", 0.6879, 0.1734, 0.4736], ["O", 0.8836, 0.0197, 0.6099], ["O", 0.4916, 0.1827, 0.9389], ["O", 0.7903, 0.8499, 0.6253], ["O", 0.8795, 0.197, 0.7206], ["O", 0.3461, 0.994, 0.6925], ["O", 0.9441, 0.7517, 0.5094], ["O", 0.2926, 0.4262, 0.7047], ["P", 0.3626, 0.7123, 0.1159], ["O", 0.5709, 0.1709, 0.1963], ["O", 0.416, 0.6958, 0.0087], ["O", 0.8444, 0.2657, 0.0842], ["O", 0.6752, 0.536, 0.7519], ["O", 0.34, 0.1999, 0.0843], ["O", 0.1567, 0.2299, 0.0462], ["O", 0.3946, 0.0292, 0.8953], ["Si", 0.9954, 0.8758, 0.8543], ["O", 0.5518, 0.6277, 0.6015], ["O", 0.1508, 0.2525, 0.598], ["O", 0.8288, 0.4886, 0.0338], ["O", 0.4892, 0.3343, 0.0809], ["O", 0.8953, 0.883, 0.7794], ["O", 0.6268, 0.9495, 0.2629], ["O", 0.4842, 0.4933, 0.7545], ["P", 0.5433, 0.3304, 0.5779], ["P", 0.2369, 0.1599, 0.123], ["O", 0.9882, 0.1869, 0.5299], ["P", 0.5065, 0.0555, 0.913], ["O", 0.2039, 0.0504, 0.8421], ["O", 0.0761, 0.0776, 0.6839], ["O", 0.8235, 0.9168, 0.4206], ["O", 0.4518, 0.7045, 0.4304], ["O", 0.3053, 0.4279, 0.1318], ["O", 0.4294, 0.6852, 0.2265], ["O", 0.0501, 0.2033, 0.8653], ["O", 0.2874, 0.7963, 0.7713], ["O", 0.3138, 0.2077, 0.7699], ["Si", 0.0676, 0.6575, 0.0035], ["Si", 0.2057, 0.5677, 0.3943], ["Si", 0.2215, 0.9136, 0.0863], ["Si", 0.6325, 0.1261, 0.7123], ["O", 0.6536, 0.0928, 0.5801], ["O", 0.2109, 0.1583, 0.2433], ["P", 0.7681, 0.1837, 0.0564], ["Si", 0.6586, 0.0658, 0.2473], ["O", 0.1654, 0.6709, 0.9135], ["P", 0.2415, 0.9878, 0.4609], ["O", 0.097, 0.6291, 0.4444], ["P", 0.5822, 0.5161, 0.7026], ["O", 0.7578, 0.0927, 0.147], ["O", 0.0091, 0.0029, 0.8853], ["O", 0.4357, 0.3827, 0.549], ["P", 0.4024, 0.6296, 0.3448], ["O", 0.7558, 0.7196, 0.4786], ["O", 0.1396, 0.5355, 0.0687], ["P", 0.8616, 0.6101, 0.0095], ["O", 0.1999, 0.9313, 0.3578], ["O", 0.3158, 0.8338, 0.142], ["O", 0.5509, 0.0593, 0.7875], ["O", 0.4205, 0.7929, 0.6114], ["O", 0.9759, 0.5843, 0.972], ["O", 0.6655, 0.2576, 0.0367], ["O", 0.5623, 0.9808, 0.9948], ["Si", 0.2843, 0.3357, 0.8098], ["O", 0.8264, 0.3413, 0.8735], ["O", 0.099, 0.8443, 0.7788], ["O", 0.3396, 0.0257, 0.4409], ["Si", 0.1914, 0.7908, 0.8588], ["O", 0.1693, 0.3585, 0.8593], ["Si", 0.8827, 0.157, 0.5918], ["P", 0.5863, 0.2896, 0.146], ["O", 0.5972, 0.282, 0.4713], ["O", 0.6901, 0.2201, 0.7725], ["O", 0.6087, 0.4227, 0.6048], ["O", 0.7008, 0.1281, 0.3527], ["O", 0.8677, 0.6476, 0.1387], ["O", 0.4339, 0.5106, 0.3616], ["O", 0.0439, 0.6987, 0.1375], ["O", 0.9494, 0.6748, 0.3157], ["Si", 0.0852, 0.0824, 0.8211]]}, "run_times": ["r²SCAN and HSE06 on the channel's crystal in our DFT code (8 atoms): 8 s on 16 vCPUs (Intel Xeon).", "melt, quench and vibrations of the glass with PET-MAD, 6 runs (117 atoms): 1,514 to 3,008 s each on 4 vCPUs (AMD EPYC, Intel Xeon).", "r²SCAN relaxation of the glass in our DFT code, 6 runs (117 atoms): 183 to 1,057 s each on 16 vCPUs (AMD EPYC).", "levels of the glass in our DFT code, once with HSE06 and twice with dielectric-dependent PBE0, 6 runs (117 atoms): 254 to 480 s each on 16 vCPUs (AMD EPYC).", "melt and quench of the insulator on the channel with PET-MAD, 10 runs (284 atoms): 768 to 2,045 s each on 16 vCPUs (AMD EPYC, Intel Xeon).", "r²SCAN relaxation of the stack in our DFT code, 10 runs (380 atoms): 212 to 652 s each on 16 vCPUs (AMD EPYC, Intel Xeon)."]}